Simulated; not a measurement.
{"formula": "InAl3As4", "space_group": "P-43m", "property": "a calculation that gave no result", "of": {"calculation": "a search for hops corrected by DFT", "settings": {"ion": "As", "by": "interstitial", "charge": 0, "directions": 1}}, "method": {"name": "a search for hops corrected by DFT, for the crystal as relaxed in r²SCAN", "program": "UPET 0.3.1, and the DFT code"}, "notes": ["The remaining notes are on the crystal's structure and ground state.", "The gap in r²SCAN is typically 20 to 30% too narrow, by our tests."], "structure": {"cell": {"a": 5.78}, "sites": [["In", "1a", 0, 0, 0], ["Al", "3c", 0, 0.5, 0.5], ["As", "4e", 0.2606, 0.2606, 0.2606]], "relaxed_in": "r²SCAN", "starting_structure": "an ordered model of a disordered alloy, made by putting other elements into a structure from the Materials Project or the Crystallography Open Database and relaxing it with the learned potential PET-OMat"}, "ground_state": {"method": "r²SCAN", "program": "dft", "energy_above_hull_meV_per_atom": 11, "magnetic_order": "none"}, "notes_on_the_results": {"notes": ["No barrier is given for interstitial As in a neutral cell, since one candidate hop's saddle wasn't reached or wasn't sought, and the learned potential's rough energy halfway along it leaves open that this hop gives a lower path. The search ran in the learned potential PET-MAD, in a supercell of 64 atoms that repeats every 11.6 Å, with the crystal's lattice held. The supercell is neutral, but its interstitial may pass charge to the crystal's bands, and a real one may be charged. As the potential relaxes it in this supercell, without DFT, the interstitial can rest in several forms. Form A is at (0.19, 0.39, 0.61), with 1 Al at 2.32 Å and 2 As at 2.43 Å (1 atom of Al has moved 1.1 Å). Form B, which is 0.09 eV higher, is a pair of As atoms 2.36 Å apart that share one As site. Form C, which is 0.44 eV higher, is a pair of As atoms 2.38 Å apart that share one As site. Form D, which is 0.79 eV higher, is at (0.06, 0.21, 0.79), with 1 As at 2.33 Å, 1 In at 2.52 Å and 1 Al at 2.56 Å. In r²SCAN, form B is the lowest, and form A is 0.74 eV higher. Energies are counted from the interstitial's lowest form, and the potential's values, in the same supercell, are in brackets. Those, and the lengths of the hops, come from structures that the potential relaxed and DFT didn't. The interstitial's hops calculated in r²SCAN are one from form B to form A, in which 2 atoms move together, by 1.73 and 1.26 Å, with its saddle at 0.21 eV (0.42); one from form B to form A, in which 2 atoms move together, by 2.17 and 1.26 Å, at 0.67 eV (0.65). The potential's own energies, on structures that it relaxed and DFT didn't, give 0.65 eV in this supercell. Taken as they stand, DFT's give a path in all three directions at 0.74 eV. That figure fails a check, so it may be far off, and doesn't count as a value. For such a defect a potential can be much farther from DFT than for a simple ion in a salt. In the supercell the potential has 0.65 eV for the saddle that limits its own easiest path, and on the same structures, with no atom moved, a second potential, PET-OMat, has 0.53 eV."]}, "run_times": {"this_calculation": ["The learned potential PET-MAD, relaxations and nudged elastic bands for an interstitial's hops (65 atoms, at least 7 paths, minima and saddles relaxed again with 257 atoms): 9.9 min on 16 vCPUs (Intel Xeon).", "The learned potential PET-MAD, finite-difference Hessian to precondition DFT's steps, 4 runs (65 atoms): 34 to 69 s each on 4 vCPUs, summing to 2.9 min.", "r²SCAN single point, 16 runs (65 atoms, 1 k-point, spin-polarised): 13 to 28 s each on 16 vCPUs (AMD EPYC), summing to 5.6 min.", "Together these used 4.3 vCPU-hours."]}}